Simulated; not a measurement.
{"formula": "C9H9Br2CuN2", "space_group": "C2/m", "property": "electric field gradients and quadrupole couplings", "method": {"name": "r²SCAN+rVV10", "program": "dft", "known_error": "In our tests on 74 crystals, 83 quadrupole couplings of various elements lay typically 10% from the measured ones, and within 25% four times in five, though small ones can be far off."}, "notes": ["The gradients are for atoms at rest. Vzz is the tensor's principal value of largest size. A coupling is the size of eQVzz/h, for the isotope's tabulated quadrupole moment Q (Stone, IAEA, INDC(NDS)-0833, 2021). A site's number counts its element's sites in the structure's order.", "Our tests had no ²H, and no ¹⁴N in a molecule. Where water or a CH₃, NH₃ or NH₄ group turns, a measured coupling is an average, and can be far smaller.", "The remaining notes are on the crystal's structure and ground state.", "r²SCAN binds monovalent Cu in halides too weakly against divalent Cu and the metal, by 0.3 to 0.5 eV for each Cu atom in our tests against measurement. So it makes the real CuCl, CuBr and CuI unstable, and halides with less Cu too stable.", "r²SCAN+rVV10 puts Cu's and Ag's filled d levels too high, so such a compound's gap is typically 0.6 to 1.1 eV too narrow, and can close."], "caution": "Some of these results are doubtful; see the notes after them.", "values": {"sites": {"N1": {"Vzz_1e21_V_per_m2": -10.4, "asymmetry": 0.46, "isotope": "14N", "quadrupole_coupling_size_MHz": 5.16, "highest_NQR_line_MHz": 4.46}, "N2": {"Vzz_1e21_V_per_m2": -1.88, "asymmetry": 0.4, "isotope": "14N", "quadrupole_coupling_size_MHz": 0.931, "highest_NQR_line_MHz": 0.791}, "H1": {"Vzz_1e21_V_per_m2": 2.69, "asymmetry": 0.05, "isotope": "2H", "quadrupole_coupling_size_MHz": 0.186, "highest_NQR_line_MHz": 0.142}, "H2": {"Vzz_1e21_V_per_m2": 2.71, "asymmetry": 0.08, "isotope": "2H", "quadrupole_coupling_size_MHz": 0.187, "highest_NQR_line_MHz": 0.145}, "H3": {"Vzz_1e21_V_per_m2": 2.75, "asymmetry": 0.06, "isotope": "2H", "quadrupole_coupling_size_MHz": 0.19, "highest_NQR_line_MHz": 0.145}, "H4": {"Vzz_1e21_V_per_m2": 2.66, "asymmetry": 0.1, "isotope": "2H", "quadrupole_coupling_size_MHz": 0.184, "highest_NQR_line_MHz": 0.142}, "H5": {"Vzz_1e21_V_per_m2": 2.76, "asymmetry": 0.05, "isotope": "2H", "quadrupole_coupling_size_MHz": 0.191, "highest_NQR_line_MHz": 0.146}, "H6": {"Vzz_1e21_V_per_m2": 2.82, "asymmetry": 0.08, "isotope": "2H", "quadrupole_coupling_size_MHz": 0.195, "highest_NQR_line_MHz": 0.15}, "H7": {"Vzz_1e21_V_per_m2": 2.89, "asymmetry": 0.06, "isotope": "2H", "quadrupole_coupling_size_MHz": 0.199, "highest_NQR_line_MHz": 0.152}, "H8": {"Vzz_1e21_V_per_m2": 2.63, "asymmetry": 0.07, "isotope": "2H", "quadrupole_coupling_size_MHz": 0.182, "highest_NQR_line_MHz": 0.14}, "Cu": {"Vzz_1e21_V_per_m2": 1.35, "asymmetry": 0.79, "Vzz_axis": "at 45° to its shortest bond (to Br)", "isotope": "63Cu", "quadrupole_coupling_size_MHz": 7.17, "highest_NQR_line_MHz": 3.95}, "C1": {"Vzz_1e21_V_per_m2": 3.29, "asymmetry": 0.67}, "C2": {"Vzz_1e21_V_per_m2": -3.65, "asymmetry": 0.91}, "C3": {"Vzz_1e21_V_per_m2": 2.27, "asymmetry": 0.95}, "C4": {"Vzz_1e21_V_per_m2": 3.05, "asymmetry": 0.31}, "C5": {"Vzz_1e21_V_per_m2": -2.84, "asymmetry": 0.08}, "C6": {"Vzz_1e21_V_per_m2": 4.34, "asymmetry": 0.12}, "C7": {"Vzz_1e21_V_per_m2": 3.22, "asymmetry": 0.12}, "C8": {"Vzz_1e21_V_per_m2": 2.77, "asymmetry": 0.46}, "C9": {"Vzz_1e21_V_per_m2": 3.39, "asymmetry": 0.06}, "Br1": {"Vzz_1e21_V_per_m2": -13.4, "asymmetry": 0.53, "isotope": "79Br", "quadrupole_coupling_size_MHz": 100, "highest_NQR_line_MHz": 52.4}, "Br2": {"Vzz_1e21_V_per_m2": -18.3, "asymmetry": 0.96, "isotope": "79Br", "quadrupole_coupling_size_MHz": 137, "highest_NQR_line_MHz": 78.3}}}, "structure": {"cell": {"a": 15.306, "b": 6.165, "c": 10.927, "beta": 97.45}, "sites": [["N", "4i", 0.1091, 0, 0.5449], ["N", "4i", 0.2101, 0, 0.775], ["H", "4i", 0.0015, 0, 0.6405], ["H", "4i", 0.0926, 0, 0.8491], ["H", "4i", 0.1973, 0, 0.3585], ["H", "4i", 0.2167, 0, 0.9664], ["H", "4i", 0.3612, 0, 0.3711], ["H", "4i", 0.386, 0, 0.7662], ["H", "4i", 0.4531, 0, 0.5765], ["H", "8j", 0.1965, 0.3558, 0.0934], ["Cu", "4g", 0, 0.288, 0], ["C", "4i", 0.0729, 0, 0.6476], ["C", "4i", 0.1228, 0, 0.7649], ["C", "4i", 0.1984, 0, 0.5546], ["C", "4i", 0.2394, 0, 0.4465], ["C", "4i", 0.2523, 0, 0.671], ["C", "4i", 0.2618, 0, 0.8973], ["C", "4i", 0.3297, 0, 0.4547], ["C", "4i", 0.3443, 0, 0.6783], ["C", "4i", 0.3818, 0, 0.5704], ["Br", "4i", 0.0921, 0, 0.121], ["Br", "4i", 0.4252, 0, 0.1441]], "relaxed_in": "r²SCAN+rVV10", "starting_structure": "a measured one from the Crystallography Open Database"}, "ground_state": {"method": "r²SCAN+rVV10", "program": "dft", "energy_above_hull_meV_per_atom": 247, "magnetic_order": "none"}, "notes_on_the_results": {"notes": ["By Löwdin's projections, Cu's d orbitals hold 9.86 electrons, and dxy + dx²−y² − (dxz + dyz)/2 − dz² is +0.02, with z along the axis of Vzz. These counts move charge from anions to cations, so they compare only between sites with like neighbours, and to about 0.03 electron. A positive imbalance makes Vzz more positive, but uneven p orbitals, which aren't counted, often outweigh it.", "Where the asymmetry is near 1, Vzz's sign and axis say little."]}, "run_times": {"this_property": ["r²SCAN+rVV10 single point with electric field gradients (46 atoms, 72 k-points): 25 s on 16 vCPUs (AMD EPYC).", "r²SCAN+rVV10 single point (46 atoms, 72 k-points): 35 s on 16 vCPUs (AMD EPYC).", "Together these used 16 vCPU-minutes."]}}